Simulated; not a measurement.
{"formula": "LuTaO4", "space_group": "C2/c", "property": "point defect", "of": {"defect": "W on Ta's site"}, "method": {"name": "DD-RSH-CAM supercell at one k-point, with the atoms held where r²SCAN left them after a search in PBEsol, and corrected for its size", "program": "VASP 6.6.1, with our DFT code for the band gap and the permittivities, and pydefect 0.10.1 for the correction", "known_error": "Seventeen donors' levels were 0.19 eV from measured ones on average, but the six deeper than 0.1 eV were 0.4 off and the worst 1.7."}, "notes": ["Charges from +1 to −1 were calculated, in a supercell of 60 atoms whose images lie 9.7 Å apart. There, at one mean-value k-point, away from Γ, VASP relaxed nine defect structures with PBEsol, and then, with r²SCAN, the best at each charge that the defect held. A relaxation stops, often at its first step in the second functional, once it is predicted to gain under 4 meV more in the first or 8 meV in the second, and that gain is counted. One that runs out of steps may have up to 50 meV left. The size correction (after Kumagai and Oba) uses a static permittivity of 14 to 29 by axis.", "Where W has a partly filled d or f shell, its levels are less sure, since its structures and spins are r²SCAN's, and a hybrid too can misplace such a shell.", "Each charge's spin was chosen in PBEsol, at a k-point that splits degenerate levels, so a higher one may be the true one. Only the nearest neighbours are listed, so longer bonds may be left out.", "The remaining notes are on the crystal's structure and ground state.", "In a wide-gap oxide of Ti, V, Nb, Ta, Mo or W, the gap in r²SCAN is typically 0 to 15% below the measured edge of absorption, by our tests."], "caution": "Some of these results are doubtful; see the notes after them.", "values": {"host_band_gap_eV": 6.93, "stable_charges": [1, 0, -1], "transition_levels": [{"charges": "+1/0", "above_valence_band_eV": 4.17, "below_conduction_band_eV": 2.76}, {"charges": "0/-1", "above_valence_band_eV": 5.03, "below_conduction_band_eV": 1.9}]}, "structure": {"cell": {"a": 6.918, "b": 10.831, "c": 5.025, "beta": 131.04}, "sites": [["Lu", "4e", 0, 0.1314, 0.25], ["Ta", "4e", 0, 0.6033, 0.25], ["O", "8f", 0.1612, 0.2887, 0.6608], ["O", "8f", 0.246, 0.4684, 0.2173]], "relaxed_in": "r²SCAN", "starting_structure": "a calculated one from the Materials Project"}, "ground_state": {"method": "r²SCAN", "program": "our DFT code", "energy_above_hull_meV_per_atom": 0, "magnetic_order": "none"}, "notes_on_the_results": {"notes": ["VASP then ran DD-RSH-CAM on three of the defect's structures and on the perfect cell, with the atoms held. Those are the states that were stable in r²SCAN or might become so, and the hybrid hasn't tested any other charge. The valence-band top is the perfect cell's highest level, moved by r²SCAN's step from its k-point to the true top, and the gap of 6.9 eV is DD-RSH-CAM's by our DFT code. These values leave out spin–orbit coupling, which narrows the ground state's gap by 0.05 eV. DD-RSH-CAM's share of exact exchange falls from 100% at short range to 23% at long range, which is the inverse of the crystal's electronic permittivity, and is half way between at 0.3 Å. Where a band edge is made of d levels whose shell isn't full, DD-RSH-CAM's gap can be far too wide: by 1 to 3 eV in the monoxides from MnO to NiO (Liu et al., 2020, J. Phys.: Condens. Matter 32, 015502). In our tests it is 0.7 eV too wide in TiO₂, whose shell is empty, and in LiCoO₂, whose cobalt has no moment, it is 6.5 eV where HSE06 gives 4.2.", "As the Fermi level rises through the gap, the defect's charge goes from +1 to 0, then −1. (+1/0) lies 4.17 eV above the valence-band top and 2.76 eV below the conduction-band bottom. (0/−1) lies 5.03 eV above the valence-band top and 1.90 eV below the conduction-band bottom.", "Counting from the valence-band top, the study from r²SCAN's energies, in HSE06's gap of 5.7 eV, has (+1/0) at 3.84 eV; (0/−1) at 4.59 eV. That puts (+1/0) 1.88 eV and (0/−1) 1.13 eV below HSE06's conduction-band bottom.", "At a charge of +1, it has 4 O at 1.79 to 1.87 Å, where Ta had 4 O at 1.86 to 1.94 Å. At a charge of 0, with one unpaired electron and 89% of the atoms' spin on one W, it has 4 O at 1.86 to 1.92 Å, where Ta had 4 O at 1.86 to 1.94 Å. At a charge of −1, with two unpaired electrons and 89% of the atoms' spin on one W, it has 6 O at 1.94 to 2.32 Å, where Ta had 6 O at 1.86 to 2.33 Å.", "Another form of this crystal is 3 meV per atom lower, so this one may be unstable to a distortion that this supercell can't hold."]}, "run_times": {"this_property": ["Our DFT code, r²SCAN DFPT permittivity and Born charges with their ground state (12 atoms, 75 k-points, further k-points of its own for the field's response): 12 s on 16 vCPUs (AMD EPYC).", "Our DFT code, RPA@r²SCAN dielectric matrix at one q-point with its ground state (12 atoms, 4 k-points, 1,274 empty bands, 150 eV screening cutoff): 20 s on 16 vCPUs (AMD EPYC).", "Our DFT code, DD-RSH-CAM single point (12 atoms, 45 k-points): 33 s on 16 vCPUs (AMD EPYC).", "Our DFT code, DD-RSH-CAM's screened stand-in single point with band energies (12 atoms, 45 k-points, bands at 4 k-points): 87 s on 16 vCPUs (AMD EPYC).", "Our DFT code, r²SCAN single point (12 atoms, 75 k-points): 8 s on 4 vCPUs (AMD EPYC).", "Our DFT code, HSE06 single point with band energies (12 atoms, 45 k-points, bands at 4 k-points): 45 s on 16 vCPUs (AMD EPYC).", "Our DFT code, r²SCAN single point with band energies (12 atoms, 147 k-points, bands at 4 k-points): 12 s on 4 vCPUs (AMD EPYC).", "Our DFT code, r²SCAN DFPT Γ-point phonons, permittivity and Born charges with their ground state (12 atoms, 75 k-points, further k-points of its own for the field's response): 20 s on 16 vCPUs (AMD EPYC).", "pydefect, finite-size charge corrections, 11 runs: 2 to 3 s each on 4 vCPUs (AMD EPYC), summing to 29 s.", "Its runs, timed or not, include those on the perfect crystal, and the semilocal search for the defect's structures."]}}